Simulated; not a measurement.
{"formula": "MgInRhO4", "space_group": "P4_122", "property": "lattice thermal conductivity", "of": {"temperature_K": 600}, "method": {"name": "the phonons' Boltzmann equation with three-phonon, four-phonon and isotope scattering, and wave-like tunnelling between branches, on forces from r²SCAN", "program": "The DFT code, phono3py 4.13 and FourPhonon 1.3, with our own scripts for the force constants", "known_error": "In our test of r²SCAN near 300 K on 44 crystals that are bonded in three dimensions, it lay typically 13% above single crystals' measured values and 50% above polycrystals', and one in ten was off by a factor of 2."}, "notes": ["The conductivity is a mean over directions, for the perfect lattice as it is at 0 K, whether or not that survives to this temperature.", "The force constants were fitted to the forces in 50 randomly displaced supercells, with Born charges found by perturbation theory with r²SCAN.", "The strongest bonds set the cubic forces' share, which says little of a loosely held atom.", "The carriers' medians are weighted by the heat that each mode carries, and that of the free path needn't be the product of the other two. These medians follow whichever modes still carry the heat, so more scattering can raise them.", "Branches are counted from the lowest at each wavevector.", "The phonons' mesh has 245 wavevectors, and a listed mode's share of the heat is that of all its equivalent wavevectors together. The modes nearest Γ also stand for the longer waves that the mesh misses, so their shares, and those of the lowest frequencies, depend on the mesh.", "Tunnelling between branches is in the conductivity, and is left out of the shares of the heat and of the medians.", "The crystal is taken as perfectly ordered, and any mixing of its elements on one kind of site, as in a solid solution, would usually lower the conductivity, and greatly if their masses differ widely.", "Wavevectors q are in the reciprocal axes of the conventional cell.", "The remaining notes are on the crystal's structure and ground state.", "The gap of an oxide of Zn, Cd, In or tetravalent Sn in r²SCAN is often half the real one."], "values": {"conductivity_W_per_m_K": 10, "conductivity_by_axis_W_per_m_K": {"a": 9.9, "b": 9.9, "c": 12}, "isotopically_pure_conductivity_W_per_m_K": 11, "conductivity_in_100_nm_grains_W_per_m_K": 5.8, "conductivity_by_axis_within_one_100_nm_grain_W_per_m_K": {"a": 5.5, "b": 5.5, "c": 6.4}, "frequency_below_which_heat_is_carried_in_100_nm_grains_cm-1": {"50%": 79, "90%": 200}, "percent_of_heat_by_the_lowest_three_branches_in_100_nm_grains": 65, "lattice_thermal_diffusivity_mm2_per_s": 3.2, "isochoric_heat_capacity_MJ_per_m3_K": 3.28, "heat_carriers": {"median_free_path_nm": 67, "median_speed_km_per_s": 3.3, "median_lifetime_ps": 21, "percent_of_heat_capacity_that_carries_half_the_heat": 0.55}, "frequency_below_which_heat_is_carried_cm-1": {"50%": 61, "90%": 133}, "percent_of_heat_by_frequency_cm-1": {"0 to 50": 37, "50 to 75": 28, "75 to 100": 18, "100 to 125": 6, "125 to 150": 3, "150 to 175": 1, "175 to 200": 1, "200 to 225": 1, "over 225": 4}, "percent_of_heat_by_branch": {"1": 20, "2": 36, "3": 22, "4": 5, "5": 3, "6": 1, "7 to 84": 12}, "modes_that_carry_the_most_heat": [{"branch": 2, "at": "q = (1/7, 0, 0)", "equivalent_wavevectors": 4, "frequency_cm-1": 27, "speed_km_per_s": 3.4, "lifetime_ps": 140, "percent_of_heat": 6.2}, {"branch": 3, "at": "q = (1/7, 0, 0)", "equivalent_wavevectors": 4, "frequency_cm-1": 49, "speed_km_per_s": 6.2, "lifetime_ps": 39, "percent_of_heat": 5.8}, {"branch": 3, "at": "q = (1/7, 0, 1/5)", "equivalent_wavevectors": 8, "frequency_cm-1": 71, "speed_km_per_s": 6.2, "lifetime_ps": 22, "percent_of_heat": 5.5}, {"branch": 2, "at": "q = (0, 0, 1/5)", "equivalent_wavevectors": 2, "frequency_cm-1": 26, "speed_km_per_s": 3.4, "lifetime_ps": 160, "percent_of_heat": 3.5}, {"branch": 2, "at": "q = (1/7, 1/7, 1/5)", "equivalent_wavevectors": 8, "frequency_cm-1": 45, "speed_km_per_s": 3.3, "lifetime_ps": 52, "percent_of_heat": 3.3}, {"branch": 1, "at": "q = (0, 0, 1/5)", "equivalent_wavevectors": 2, "frequency_cm-1": 25, "speed_km_per_s": 3.4, "lifetime_ps": 150, "percent_of_heat": 3.2}, {"branch": 2, "at": "q = (1/7, 0, 1/5)", "equivalent_wavevectors": 8, "frequency_cm-1": 32, "speed_km_per_s": 3.0, "lifetime_ps": 49, "percent_of_heat": 2.9}, {"branch": 1, "at": "q = (1/7, 1/7, 0)", "equivalent_wavevectors": 4, "frequency_cm-1": 37, "speed_km_per_s": 3.3, "lifetime_ps": 68, "percent_of_heat": 2.4}], "heat_capacity_weighted_anharmonic_linewidth_percent_of_frequency": 1.7, "cubic_forces_at_classical_thermal_displacements_percent_of_harmonic": 22, "four_phonon_percent_of_heat_carrying_phonons_scattering": 6, "tunnelling_percent_of_conductivity": 5}, "structure": {"cell": {"a": 6.128, "c": 8.687}, "sites": [["Mg", "4a", 0, 0.2445, 0], ["In", "4c", 0.2524, 0.2524, 0.375], ["Rh", "4b", 0.5, 0.2461, 0], ["O", "8d", 0.0214, 0.253, 0.7613], ["O", "8d", 0.2516, 0.4725, 0.9852]], "relaxed_in": "r²SCAN", "starting_structure": "a calculated one from the Open Quantum Materials Database"}, "ground_state": {"method": "r²SCAN", "program": "dft", "energy_above_hull_meV_per_atom": 9, "magnetic_order": "none"}, "notes_on_the_results": {"notes": ["The conductivity would be 6% higher without four-phonon scattering, and unchanged in the relaxation-time approximation.", "Our own correction for the longest sound waves, which phono3py's mesh samples poorly, gives 16% of the conductivity.", "The grains' walls are taken to scatter every phonon. The conductivity in grains includes 0.50 W/(m K) of tunnelling, which was calculated again with the walls' scattering added to the modes' widths. The values by axis within one grain include tunnelling.", "Tunnelling isn't calculated again for the mean values without four-phonon scattering and with one isotope of each element, but is held at 0.50 W/(m K).", "By the fitted force constants, the lowest optical mode at Γ is 102 cm⁻¹, moving the atoms mostly perpendicular to c, with 60% of its kinetic energy on In, 24% on Rh and 12% on O; and the lowest mode of the waves that double the cell, at Z, is 63 cm⁻¹, moving the atoms mostly perpendicular to c, with 43% of its kinetic energy on In, 31% on Rh and 19% on O. A mode can be low because its atoms are heavy, so these shares needn't show which atom is held most loosely.", "A separate calculation of its harmonic spectrum, by frozen waves, found no imaginary mode at its own wavevectors."]}, "run_times": {"this_property": ["Drawing of randomly displaced supercells: 3 s on 4 vCPUs (AMD EPYC).", "r²SCAN single point, 54 runs: from 10 s (84 atoms, 2×2×2 k-mesh) to 2.8 min (140 atoms, 12 k-points) on 16 vCPUs, summing to 35 min.", "r²SCAN DFPT permittivity and Born charges with their ground state (28 atoms, 64 k-points, further k-points of its own for the field's response): 38 s on 16 vCPUs (AMD EPYC).", "phono3py and FourPhonon, phonon Boltzmann transport with three-phonon scattering and randomly sampled four-phonon processes, after a fit of force constants to given forces (28 atoms, 245 three-phonon q-points): 4.4 min on 16 vCPUs (AMD EPYC).", "Together these used 11 vCPU-hours."]}}